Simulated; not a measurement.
{"formula": "MgSb2O4", "space_group": "P4_2/mbc", "property": "point defect", "of": {"defect": "interstitial H"}, "method": {"name": "r²SCAN supercell at one k-point, searched from several starting structures in PBEsol, corrected for its size, and set against HSE06's band edges", "program": "VASP 6.6.1, with our DFT code for the band edges and the permittivity, and pydefect 0.10.1 for the correction", "known_error": "Hydrogen's levels were 0.07 eV from measured ones on average in eight semiconductors, though in wide gaps it came out deep where a shallow state is also seen; formation energies were 0.5 eV off for Schottky and Frenkel pairs, nearly all in halides, and a like calculation of neutral oxygen vacancies was 0.8 eV off."}, "notes": ["Charges from +1 to −1 were calculated, in a supercell of 56 atoms whose images lie 10.4 Å apart. There, at one mean-value k-point, away from Γ, VASP relaxed 13 defect structures with PBEsol, and then, with r²SCAN, the best at each charge that the defect held. A relaxation stops, often at its first step in the second functional, once it is predicted to gain under 4 meV more in the first or 8 meV in the second, and that gain is counted. One that runs out of steps may have up to 50 meV left. The size correction (after Kumagai and Oba) uses a static permittivity of 8.3 to 10.5 by axis.", "Only its likeliest places were calculated, so a lower one may have been missed. Only the nearest neighbours are listed, so longer bonds may be left out. HSE06 often makes so wide a gap too narrow, by a few tenths of an eV or, in the widest, by over 2 eV, so levels may lie further from one edge or both than is given, and one just inside the true gap may be missed. The edges' error also passes into the formation energies of charged states, and of those with a shallow or localised carrier.", "The remaining notes are on the crystal's structure and ground state.", "The gap in r²SCAN is typically 20 to 30% too narrow, by our tests."], "values": {"host_band_gap_eV": 3.42, "stable_charges": [1, -1], "transition_levels": [{"charges": "+1/-1", "above_valence_band_eV": 2.69, "below_conduction_band_eV": 0.73}], "formation_energy_with_fermi_level_at_valence_band_top_eV": {"+1": -0.97, "0": 1.93, "-1": 4.41}, "formation_energy_with_fermi_level_in_mid_gap_eV": 0.74, "growth_for_these_energies": {"favours_the_defect": "most", "chemical_potentials_from_elements_at_0_K_eV": {"H": -0.71}, "in_equilibrium_with": ["H₂ gas at 1000 K and 1 bar"]}, "capture_of_a_carrier": {"charge_before": -1, "captures": "hole", "zero_phonon_line_eV": 2.47, "relaxation_energy_eV": 1.21, "mean_phonon_energy_meV": null, "huang_rhys_factor": null, "classical_barrier_to_nonradiative_capture_eV": null, "emission_peak_if_radiative_eV": 1.26, "emission_width_at_300_K_eV": 0.62}}, "structure": {"cell": {"a": 8.506, "c": 5.957}, "sites": [["Mg", "4d", 0, 0.5, 0.25], ["Sb", "8h", 0.1651, 0.1751, 0], ["O", "8g", 0.1773, 0.6773, 0.25], ["O", "8h", 0.1341, 0.4002, 0]], "relaxed_in": "r²SCAN", "starting_structure": "a calculated one from the Materials Project"}, "ground_state": {"method": "r²SCAN", "program": "our DFT code", "energy_above_hull_meV_per_atom": 0, "magnetic_order": "none"}, "notes_on_the_results": {"notes": ["Aligned by the mean electrostatic potential, HSE06's valence-band top lies 0.44 eV below r²SCAN's, and its conduction-band bottom 0.18 eV above r²SCAN's, whose gap is 2.81 eV with the supercell's settings. These values leave out spin–orbit coupling, which narrows the ground state's gap by 0.02 eV. Unless it is said below, a deep level stays put while those edges move, so its depth changes by that edge's shift.", "The level (+1/−1) takes more than one electron at once (negative U), and there the charge 0 lies 0.22 eV higher.", "At a charge of +1, it has 1 O at 0.98 Å. At a charge of −1, it has 2 Sb at 2.08 to 2.34 Å.", "At a charge of −1 the defect can capture a hole from the valence-band top, which frees 2.47 eV. The atoms then rearrange, by 9.9 amu^½ Å in mass-weighted distance, and give 1.21 eV to phonons, so the emission peaks at 1.26 eV. Of that relaxation, 0.23 eV is the correction for the cell's size, mostly for the ions' polarisation beyond it. The motion and its forces are only those within the cell. An atom moves by 1.5 Å or more, so that distance is too long if a like site lies nearer. By the forces that set off that motion, the phonons' mean energy is 31 meV, and so the Huang–Rhys factor is 39. That makes the band 0.45 eV wide at half its height in the cold, and 0.62 eV at 300 K. The two states' parabolas cross 0.33 eV up, which is the classical barrier to capture without light. Any error in HSE06's gap passes into these energies. This capture is at the level (0/−1), 2.47 eV above the valence-band top and 0.95 eV below the conduction-band bottom. That isn't among the levels above, since the state at a charge of 0 misses being stable by 0.22 eV where it comes nearest. In that state, with one unpaired electron, it has 1 O at 0.98 Å. One pair of parabolas doesn't describe so long a move, so the phonons' energy, the Huang–Rhys factor and the barrier can't be trusted. In our tests in GaN, this method's emission peaks were 0.15 to 0.9 eV too low.", "H₂ is taken as no richer than at 1000 K and 1 bar, and all else is at 0 K. Steam and hydrogen's other gaseous compounds are counted only as solids at 0 K, so in a crystal that hydrogen reduces easily the true formation energy is higher. With the Fermi level less than 0.97 eV above the valence-band top its energy is below zero, so it would form until it had pushed the Fermi level back."]}, "run_times": {"this_property": ["Our DFT code, r²SCAN single point (28 atoms, 24 k-points): 15 s on 4 vCPUs (Intel Xeon Platinum 8175M).", "Our DFT code, HSE06 single point (28 atoms, 36 k-points): 1.9 min on 16 vCPUs (AMD EPYC).", "Our DFT code, r²SCAN single point with band energies (28 atoms, 54 k-points, bands at 4 k-points): 14 s on 4 vCPUs (Intel Xeon 6975P-C).", "Our DFT code, r²SCAN DFPT Γ-point phonons, permittivity and Born charges with their ground state (28 atoms, 54 k-points, further k-points of its own for the field's response): 5.7 min on 4 vCPUs (AMD EPYC 9R45).", "pydefect, finite-size charge corrections, 18 runs: 2 to 3 s each on 4 vCPUs (Intel Xeon), summing to 38 s.", "Its runs, timed or not, include those on the perfect crystal, and any on an element, but not those behind its hull of competing phases."]}}